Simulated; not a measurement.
{"formula": "BaAg2SiSe3S", "space_group": "P1", "property": "infrared spectrum", "method": {"name": "r²SCAN+rVV10, from the harmonic vibrations at Γ and the Born charges, with the response to a field in r²SCAN", "program": "dft", "known_error": "In our tests of r²SCAN on 200 measured infrared and Raman lines of 41 crystals, half of the frequencies were within 1.6% and nine in ten within 7%, soft ones worst, but no intensity was compared with a measurement."}, "notes": ["By symmetry, the optical modes are 21A, seen in both Raman and infrared spectra.", "Only a few kinds of bond are examined in naming a mode's motion, so it may also stretch others.", "The lines are at their harmonic, transverse frequencies. Stability away from Γ wasn't calculated. Intensities are areas, averaged over directions and for a mole of the formula as it's written. A relative one has the largest as 100. Only the main shares of the kinetic energy are given.", "The remaining notes are on the crystal's structure and ground state.", "r²SCAN+rVV10 puts Cu's and Ag's filled d levels too high, so such a compound's gap is typically 0.6 to 1.1 eV too narrow, and can close."], "structure": {"cell": {"a": 6.339, "b": 6.43, "c": 6.42, "alpha": 112.78, "beta": 114.26, "gamma": 101.07}, "sites": [["Ag", "1a", 0, 0, 0], ["Ag", "1a", 0.3669, 0.3692, 0.9712], ["Ba", "1a", 0.1791, 0.6934, 0.476], ["Si", "1a", 0.6983, 0.1868, 0.4789], ["Se", "1a", 0.3526, 0.8413, 0.1019], ["Se", "1a", 0.6511, 0.5294, 0.4799], ["Se", "1a", 0.7193, 0.2191, 0.8541], ["S", "1a", 0.0312, 0.1668, 0.4844]], "relaxed_in": "r²SCAN+rVV10", "starting_structure": "a calculated one from the Open Quantum Materials Database"}, "values": {"infrared_active_lines": 21, "strongest_line_cm-1": 496, "its_intensity_km_per_mol": 516, "total_intensity_km_per_mol": 1870, "highest_polar_longitudinal_frequency_cm-1": 517, "lines": [{"frequency_cm-1": 37, "symmetry": "A", "relative_intensity": 0, "raman_active": true, "kinetic_energy": "Ba 36%, Ag 35%, Se 27%"}, {"frequency_cm-1": 44, "symmetry": "A", "relative_intensity": 0, "raman_active": true, "kinetic_energy": "Ag 88%"}, {"frequency_cm-1": 46, "symmetry": "A", "relative_intensity": 0, "raman_active": true, "kinetic_energy": "Ag 59%, Se 20%, Ba 20%"}, {"frequency_cm-1": 49, "symmetry": "A", "relative_intensity": 2, "raman_active": true, "kinetic_energy": "Ag 56%, Ba 24%"}, {"frequency_cm-1": 56, "symmetry": "A", "relative_intensity": 2, "raman_active": true, "kinetic_energy": "Ag 72%, Se 18%"}, {"frequency_cm-1": 74, "symmetry": "A", "relative_intensity": 18, "raman_active": true, "kinetic_energy": "Ag 58%, Se 26%"}, {"frequency_cm-1": 99, "symmetry": "A", "relative_intensity": 11, "raman_active": true, "kinetic_energy": "Se 35%, Ba 27%, Ag 26%"}, {"frequency_cm-1": 108, "symmetry": "A", "relative_intensity": 19, "raman_active": true, "kinetic_energy": "Ba 40%, Se 36%"}, {"frequency_cm-1": 116, "symmetry": "A", "relative_intensity": 15, "raman_active": true, "kinetic_energy": "Se 57%, Ba 38%"}, {"frequency_cm-1": 122, "symmetry": "A", "relative_intensity": 5, "raman_active": true, "kinetic_energy": "Se 80%, Ba 17%"}, {"frequency_cm-1": 136, "symmetry": "A", "relative_intensity": 4, "raman_active": true, "kinetic_energy": "Se 61%, S 23%"}, {"frequency_cm-1": 149, "symmetry": "A", "relative_intensity": 1, "raman_active": true, "kinetic_energy": "Se 82%"}, {"frequency_cm-1": 155, "symmetry": "A", "relative_intensity": 0, "raman_active": true, "kinetic_energy": "Se 63%"}, {"frequency_cm-1": 164, "symmetry": "A", "relative_intensity": 3, "raman_active": true, "kinetic_energy": "Se 62%, Ag 24%"}, {"frequency_cm-1": 189, "symmetry": "A", "relative_intensity": 11, "raman_active": true, "kinetic_energy": "Se 50%, S 41%"}, {"frequency_cm-1": 202, "symmetry": "A", "relative_intensity": 9, "raman_active": true, "kinetic_energy": "Se 62%, Ag 29%"}, {"frequency_cm-1": 246, "symmetry": "A", "relative_intensity": 14, "raman_active": true, "kinetic_energy": "S 76%"}, {"frequency_cm-1": 269, "symmetry": "A", "relative_intensity": 1, "raman_active": true, "kinetic_energy": "Se 43%, S 39%, Si 16%"}, {"frequency_cm-1": 401, "symmetry": "A", "relative_intensity": 79, "raman_active": true, "kinetic_energy": "Si 83%, Se 17%"}, {"frequency_cm-1": 410, "symmetry": "A", "relative_intensity": 68, "raman_active": true, "kinetic_energy": "Si 83%, Se 17%"}, {"frequency_cm-1": 496, "symmetry": "A", "relative_intensity": 100, "raman_active": true, "kinetic_energy": "Si 60%, S 39%", "motion": "stretches Si–S"}]}, "ground_state": {"method": "r²SCAN+rVV10", "program": "dft", "energy_above_hull_meV_per_atom": 8, "magnetic_order": "none"}, "notes_on_the_results": {"notes": ["The Born charges, as means over directions and each element's atoms, are 1.10 for Ag, 2.79 for Ba, 2.73 for Si, −1.88 for Se and −2.07 for S. A line's dipole needn't follow from the mean Born charges, since their principal values run from 0.58 to 1.49 for Ag, from −2.56 to −1.30 for Se and from −2.90 to −1.50 for S."]}, "run_times": {"this_property": ["r²SCAN+rVV10 finite-difference Γ-point phonons with their ground state (8 atoms, 5×5×5 k-mesh): 3.8 min on 16 vCPUs (AMD EPYC).", "r²SCAN DFPT permittivity and Born charges with their ground state (8 atoms, 5×5×5 k-mesh, further k-points of its own for the field's response): 51 s on 16 vCPUs (AMD EPYC).", "Together these used 75 vCPU-minutes."]}}